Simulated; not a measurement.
{"what": "The least recoil energy that knocks Ti off a surface, as in sputtering and in the ion step of plasma atomic layer etching", "surface": "TiN(111), with a full layer of F in the places of the next N", "kick": "It's given to the Ti atom, along the outward normal.", "series": "Other records change the material, its ending, the modifier, its coverage, the kicked atoms or the angle.", "method": "Born–Oppenheimer molecular dynamics in plane-wave PAW DFT, with r²SCAN in VASP, a cutoff of 400 eV and no dipole correction. It has a shifted 2×2 mesh, Gaussian smearing of 0.2 eV, whose free energy it follows, and the PAW files F, N, O and Ti_pv.", "search": "The kicked atoms are given one common velocity, and the rest start still, at 0 K. Velocity Verlet moves them on VASP's forces, with no thermostat and a time step that keeps each move under about 0.1 Å. As bonds stretch, the electrons are solved again from spin-polarised starts, and a lower state is taken. A trial near the threshold then goes back to about where that state became the lower. The energy that it still gains is added to the outward motion of the kicked atoms and their ligands. A trial ends once the leading atom has turned back, or has come clear, with whatever it carries, by 2.5 Å more than the covalent radii's sum and at least 4 Å, or by 0.8 Å less once it's over the whole slab and pulled by under 0.2 eV/Å. One that does neither in 1.6 ps or 700 steps, or that nears the slab's next image, counts as not leaving. One that is clear counts as leaving if it has energy to spare. That is its kinetic energy along the normal, less the binding that remains and the numerical drift of the total energy, of which a hot molecule, or one with atoms that weren't kicked, is charged only its rise's share. The binding comes from the slab and the fragment calculated apart, each neutral and as it stands. Kicks are tried until one that takes it off and one that doesn't lie within 6%. That assumes that a stronger kick never does less, which can fail where the atom runs into others or can take them with it.", "limits": "This is one site and one direction, and counts only the first flight. What leaves is taken to be neutral, and the electrons stay in their lowest state that was found. Their total spin is free to change, which a real flight may be too quick for, and would then cost more. There are no vibrations, which would spread the threshold, and no spin–orbit coupling, which would lower it for a heavy open-shell atom. It isn't the ion energy at which sputtering begins, since an ion passes on only part of its energy, and that has to be turned outwards.", "check_against_measurements": "Three thresholds in r²SCAN were checked against electron-beam damage. A threshold's largest part is the energy to free an atom, which was checked by 24 elements' cohesive energies, without zero-point or spin–orbit terms. In r²SCAN those are a mean of 0.36 eV (6%) off, and the differences between elements 0.51 eV (25%), of which 94% have the right sign. The three thresholds meet the marks that were set beforehand, and those differences miss theirs, of 20%. Neither check has a surface of this sort, so it's unchecked.", "slab": "Ti₄₈F₁₂N₃₆O₁₂, over 93 Å². The slab was cut from the bulk crystal, with 7 atomic layers, of which 4 are Ti. The lowest 3 are held at the bulk's places. A held layer of O covers its back. The full, ordered layer is an idealised ending. Its lattice is r²SCAN+rVV10's, from our DFT code. Its free atoms were relaxed in r²SCAN in VASP, to a largest force of 0.03 eV/Å.", "threshold_in_r²SCAN": {"no_threshold": "The search was stopped unfinished, for want of computing time. A kick of 8.702 eV took the Ti off, as Ti. The threshold may be much lower."}, "the_kicked_atoms": {"about": "In r²SCAN, before the kick. Bonds are judged by distance, up to 1.25 times the covalent radii's sum, but none is counted between a compound's cations, and only one for an H on a non-metal. Bader's charges scatter by about 0.1 e between like atoms.", "kicked_mass_Da": 47.9, "depth_of_the_Ti_under_the_highest_atom_Å": 1.3, "bonds_to_the_rest_Å": {"Ti–N": [2.03, 2.04, 2.07], "Ti–F": [2.13, 2.13, 2.13]}, "in_the_way": "Going straight, a kicked Ti would pass 1.70 Å from F 84. They're 2.13 Å apart at rest, and their covalent radii sum to 2.17. So it probably has to squeeze past, and the threshold may not be a measure of its bonds alone.", "Bader_charges_e": {"the_kicked_Ti": 1.74, "mean_of_the_atoms_that_hold_it": {"F": -0.78, "N": -1.83}}}, "frozen_removal_energy": {"about": "The energy to take the kicked atoms far away with every atom frozen, theirs and the slab's, as single points on the r²SCAN structure. The slab and the free atoms are each neutral, and each the lowest that a few starting spins led to. The other methods start from r²SCAN's electronic states, and only rVV10 has long-range dispersion. Nothing relaxes, so it's more than a desorption energy.", "eV": {"r²SCAN": 6.79, "r²SCAN+rVV10": 7.11, "PBEsol": 8.34, "RPBE": 6.21}, "the_methods": "agree that it costs energy", "spread_eV": 2.12, "spread_%_of_r²SCAN's": 31.3, "moments_in_r²SCAN_μB": {"free Ti": 4, "the slab that is left": 0.0}, "note": "That is r²SCAN's lowest state of the free atom, but the real one's has 2 unpaired electrons, by ASE's table."}, "trials_in_r²SCAN": [{"kick_eV": 8.702, "outcome": "Ti leaves", "after_fs": 150, "steps_calculated": 71, "highest_rise_Å": 4.84, "kinetic_energy_along_the_normal_eV": 1.12, "binding_that_remains_eV": 0.6, "spare_eV": 0.46, "drift_of_the_total_energy_%_of_the_kick": 0.8}, {"kick_eV": 9.8, "outcome": "Ti leaves", "after_fs": 129, "steps_calculated": 66, "highest_rise_Å": 5.07, "kinetic_energy_along_the_normal_eV": 2.33, "binding_that_remains_eV": 0.58, "spare_eV": 1.68, "gained_by_changes_of_spin_state_eV": 0.01, "drift_of_the_total_energy_%_of_the_kick": 0.7}], "tests_of_the_method": {"The frozen removal energy in r²SCAN on a shifted 3×3 mesh": {"eV": 6.85, "difference_eV": 0.07, "difference_%": 1.0}}, "structure": {"about": "In Å, with atoms counted from 0.", "cell": [[10.347, 0.0, 0.0], [-5.174, 8.961, 0.0], [0.0, 0.0, 23.4]], "symbols": ["Ti", "Ti", "Ti", "Ti", "Ti", "Ti", "Ti", "Ti", "Ti", "Ti", "Ti", "Ti", "N", "N", "N", "N", "N", "N", "N", "N", "N", "N", "N", "N", "Ti", "Ti", "Ti", "Ti", "Ti", "Ti", "Ti", "Ti", "Ti", "Ti", "Ti", "Ti", "N", "N", "N", "N", "N", "N", "N", "N", "N", "N", "N", "N", "Ti", "Ti", "Ti", "Ti", "Ti", "Ti", "Ti", "Ti", "Ti", "Ti", "Ti", "Ti", "N", "N", "N", "N", "N", "N", "N", "N", "N", "N", "N", "N", "Ti", "Ti", "Ti", "Ti", "Ti", "Ti", "Ti", "Ti", "Ti", "Ti", "Ti", "Ti", "F", "F", "F", "F", "F", "F", "F", "F", "F", "F", "F", "F", "O", "O", "O", "O", "O", "O", "O", "O", "O", "O", "O", "O"], "positions": [[-1.725, 2.987, 2.95], [-1.725, 5.974, 2.95], [-4.312, 7.468, 2.95], [0.862, 1.494, 2.95], [0.862, 4.481, 2.95], [3.449, 0.0, 2.95], [3.449, 2.987, 2.95], [3.449, 5.974, 2.95], [0.862, 7.468, 2.95], [6.036, 1.494, 2.95], [6.036, 4.481, 2.95], [8.623, 0.0, 2.95], [0.0, 2.987, 4.17], [0.0, 5.974, 4.17], [-2.587, 7.468, 4.17], [2.587, 1.494, 4.17], [2.587, 4.481, 4.17], [5.174, 0.0, 4.17], [5.174, 2.987, 4.17], [5.174, 5.974, 4.17], [2.587, 7.468, 4.17], [7.761, 1.494, 4.17], [-2.587, 4.481, 4.17], [0.0, 0.0, 4.17], [-0.862, 1.494, 5.389], [-0.862, 4.481, 5.389], [-3.449, 5.974, 5.389], [1.725, 0.0, 5.389], [1.725, 2.987, 5.389], [-0.862, 7.468, 5.389], [4.312, 1.494, 5.389], [4.312, 4.481, 5.389], [1.725, 5.974, 5.389], [6.898, 0.0, 5.389], [6.898, 2.987, 5.389], [4.312, 7.468, 5.389], [0.86, 1.498, 6.635], [0.862, 4.483, 6.631], [-1.72, 5.979, 6.647], [3.456, 0.003, 6.643], [3.454, 2.992, 6.647], [0.86, 7.472, 6.635], [6.036, 1.496, 6.631], [6.034, 4.485, 6.635], [3.456, 5.977, 6.643], [8.628, 0.004, 6.647], [-1.718, 2.99, 6.643], [-4.312, 7.47, 6.631], [0.019, -0.002, 7.892], [0.017, 2.996, 7.892], [-2.602, 4.474, 7.887], [-2.604, 7.475, 7.89], [2.571, 1.487, 7.886], [0.019, 5.972, 7.891], [5.19, 0.009, 7.892], [5.193, 2.985, 7.892], [2.57, 4.488, 7.89], [2.571, 7.461, 7.887], [7.744, 1.501, 7.889], [5.19, 5.983, 7.892], [-3.457, 8.96, 9.072], [1.711, 2.989, 9.099], [-0.853, 4.479, 9.135], [-0.855, 7.472, 9.143], [4.321, 1.492, 9.135], [1.716, 5.973, 9.072], [1.711, 8.963, 9.099], [6.89, 2.986, 9.072], [4.318, 4.485, 9.143], [4.321, 7.466, 9.135], [-0.855, 1.498, 9.143], [6.885, 5.976, 9.099], [6.084, 7.489, 10.217], [0.919, 1.474, 10.218], [8.564, 3.0, 10.217], [-1.766, 5.964, 10.213], [-1.784, 8.974, 10.217], [0.91, 4.502, 10.217], [0.919, 7.448, 10.218], [6.084, 1.515, 10.217], [3.407, 2.977, 10.213], [3.39, 5.987, 10.217], [3.407, 8.951, 10.213], [6.092, 4.461, 10.218], [-2.563, 7.463, 11.5], [2.606, 1.501, 11.521], [-0.003, 2.99, 11.41], [-0.014, 5.979, 11.441], [5.17, 0.003, 11.41], [2.611, 4.475, 11.5], [2.606, 7.475, 11.521], [7.785, 1.488, 11.5], [5.16, 2.992, 11.441], [5.17, 5.977, 11.41], [-0.014, 0.005, 11.441], [-2.568, 4.488, 11.521], [6.898, 2.987, 2.0], [6.898, 0.0, 2.0], [4.312, 7.468, 2.0], [4.312, 4.481, 2.0], [4.312, 1.494, 2.0], [1.725, 5.974, 2.0], [1.725, 2.987, 2.0], [1.725, 0.0, 2.0], [-0.862, 7.468, 2.0], [-0.862, 4.481, 2.0], [-0.862, 1.494, 2.0], [-3.449, 5.974, 2.0]], "held_atoms": [0, 1, 2, 3, 4, 5, 6, 7, 8, 9, 10, 11, 12, 13, 14, 15, 16, 17, 18, 19, 20, 21, 22, 23, 24, 25, 26, 27, 28, 29, 30, 31, 32, 33, 34, 35, 96, 97, 98, 99, 100, 101, 102, 103, 104, 105, 106, 107], "kicked_atoms": [72], "direction_of_the_kick": [0, 0, 1], "moves_of_over_0.2_Å_by_the_end_of_the_trial_at_8.702_eV": {"Ti 72": [-0.09, -0.02, 4.84], "Ti 73": [-0.04, -0.2, 0.02], "Ti 81": [0.26, 0.1, 0.03], "Ti 82": [0.26, -0.1, 0.05], "Ti 83": [-0.05, 0.24, 0.03], "F 84": [-0.21, 0.0, -0.14], "F 93": [0.1, 0.18, 0.01], "F 94": [0.11, -0.2, -0.03]}}, "run_times": ["r²SCAN relaxation in VASP (108 atoms): 3,373 s on 32 vCPUs (AMD EPYC).", "single point in VASP (r²SCAN), 6 runs (107 to 108 atoms): 724 to 2,078 s each on 32 vCPUs (AMD EPYC, Intel Xeon).", "single points of a free atom or molecule in VASP, in several spin states (r²SCAN) (1 atoms): 1,972 s on 16 vCPUs (AMD EPYC).", "a leg of a r²SCAN trajectory in VASP, 21 runs (108 atoms): 4,108 to 26,770 s each on 32 vCPUs (AMD EPYC, Intel Xeon).", "single points in VASP (r²SCAN, r²SCAN+rVV10, PBEsol, RPBE), 2 runs (107 to 108 atoms): 795 to 1,300 s each on 32 vCPUs (AMD EPYC).", "single points of a free atom or molecule in VASP, in several spin states (r²SCAN, r²SCAN+rVV10, PBEsol, RPBE) (1 atoms): 1,097 s on 16 vCPUs (AMD EPYC).", "r²SCAN single point in VASP, with Bader's charges by critic2 (108 atoms): 823 s on 32 vCPUs (AMD EPYC)."]}